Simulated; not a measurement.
{"formula": "Na3Ag3CdCl8", "space_group": "R-3m", "property": "refractive index and optical absorption", "method": {"name": "r²SCAN by independent particles, moved to HSE06's gap, without excitons, local fields, phonons or spin–orbit coupling", "program": "dft", "known_error": "In our tests on 54 crystals with direct gaps over 1.2 eV, it missed the refractive index measured below the gap by 3% on average, while Abbe numbers were about a quarter too high, and absorption near the edge was often only half the measured."}, "notes": ["The onsets rest on HSE06's gap, which is too narrow in such halides, and leave out excitons, which lower a real edge and so take back part of that error. In our tests on five, that gap lay from 1.5 eV under the measured edge of absorption to 0.3 above it.", "The remaining notes are on the crystal's structure and ground state.", "r²SCAN puts Cu's and Ag's filled d levels too high, so such a compound's gap is typically 1 to 2 eV too narrow, and can close."], "values": {"refractive_index_at_long_wavelengths": 1.77, "electronic_permittivity": 3.14, "refractive_index_at_589_nm": 1.8, "refractive_index_at_589_nm_by_polarisation": {"across c": 1.8, "along c": 1.81}, "birefringence_at_long_wavelengths": 0.007, "birefringence_at_589_nm": 0.007, "abbe_number": 39, "onset_of_direct_absorption_at_1_per_μm_eV": 5.01, "onset_above_band_gap_eV": 0.86, "onset_of_direct_absorption_at_10_per_μm_eV": 6.05, "direct_absorption_at_589_nm_per_μm": 0, "efficiency_of_an_ideal_solar_cell_0.5_μm_thick_by_direct_absorption_percent": 0.0}, "structure": {"cell": {"a": 7.945, "c": 19.057}, "sites": [["Na", "9d", 0.5, 0, 0.5], ["Ag", "9e", 0.5, 0, 0], ["Cd", "3b", 0, 0, 0.5], ["Cl", "6c", 0, 0, 0.25], ["Cl", "18h", 0.1572, 0.8428, 0.58]], "relaxed_in": "r²SCAN", "starting_structure": "a calculated one from the Alexandria database"}, "ground_state": {"method": "r²SCAN", "program": "dft", "energy_above_hull_meV_per_atom": 6, "magnetic_order": "none"}, "notes_on_the_results": {"notes": ["Every transition is moved up by 0.97 eV, which makes the least direct gap 4.15 eV, as in HSE06. That is also its band gap.", "The transition across r²SCAN's least direct gap, at Γ, is forbidden or nearly so: its Kane energy 2|p|²/m is under 0.01 eV. The first transition at that point whose mean Kane energy is 1 eV or more lies 1.59 eV higher.", "Direct absorption that is under 1 per μm, but can still matter in a thick piece, begins at the least direct gap of 4.15 eV.", "Some polarisation reaches 1 per μm at 4.87 eV, and at 5.12 eV all of them do, a spread of 0.25 eV. By axis, it is first reached at 5.12 eV across c and 4.87 eV along c.", "Up to 11 eV, the mean ε₂, smoothed by 0.1 eV, has a peak of 4.7 at 8.4 eV.", "The remaining notes are on the crystal's structure and ground state.", "The crystal's relaxation began in space group C2/m with 15 atoms in the primitive cell, and ended within 0.03 Å of the higher symmetry of space group R-3m."]}, "run_times": {"this_property": ["HSE06 single point with band energies (15 atoms, 16 k-points, bands at 3 k-points): 17 s on 16 vCPUs (Intel Xeon).", "r²SCAN single point with independent-particle optics (15 atoms, 48 k-points, 145 bands, k·p interpolation between the k-points): 54 s on 4 vCPUs (Intel Xeon).", "r²SCAN single point with independent-particle optics (15 atoms, 48 k-points, 1 k-point for the optics, 30 empty bands): 21 s on 4 vCPUs (Intel Xeon).", "Together these used 9.5 vCPU-minutes."]}}